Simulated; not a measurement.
{"formula": "Ba5Mn3O12F", "space_group": "P6_3/m", "property": "infrared spectrum", "method": {"name": "r²SCAN+U (U = 1.7 eV on Mn), from the harmonic vibrations at Γ and the Born charges, with those charges from Berry phases, and with the electronic permittivity in HSE06", "program": "dft", "known_error": "In our tests of r²SCAN on 200 measured infrared and Raman lines of 41 crystals, half of the frequencies were within 1.6% and nine in ten within 7%, soft ones worst, but no intensity was compared with a measurement; none of those tests was on a magnet."}, "notes": ["In our tests HSE06's electronic permittivity was 5% below the measured one in MnO, and 7 to 25% below PBEsol+U's in four oxides.", "By symmetry, the optical modes are 12Ag + 8E1g + 13E2g, seen in Raman spectra alone; 8Au + 12E1u, seen in infrared spectra alone; and 9Bg + 12Bu + 8E2u, seen in neither.", "Only a few kinds of bond are examined in naming a mode's motion, so it may also stretch others.", "The magnetic order has less symmetry than the atoms, and the modes are averaged over its domains, so any splitting that it causes is left out.", "The lines are at their harmonic, transverse frequencies. Stability away from Γ wasn't calculated. Intensities are areas, averaged over directions and for a mole of the formula as it's written. A relative one has the largest as 100, and is null where symmetry forbids the line. Brackets give the direction of the field that is absorbed. Only the main shares of the kinetic energy are given.", "The remaining notes are on the crystal's structure and ground state.", "In our tests on oxides, the gap in r²SCAN with a U missed measured ones by 0.5 eV on average, and was about as often too wide as too narrow.", "r²SCAN+U can choose the wrong magnetic order, or give one to a crystal that really has none."], "caution": "The crystal's structure or ground state is in some doubt; see the notes after the results.", "structure": {"cell": {"a": 10.369, "c": 7.874}, "sites": [["Ba", "4f", "1/3", "2/3", 0.0013], ["Ba", "6h", 0.2566, 0.0166, 0.25], ["Mn", "6h", 0.0335, 0.6325, 0.25], ["O", "6h", 0.1248, 0.5351, 0.25], ["O", "6h", 0.4811, 0.3276, 0.25], ["O", "12i", 0.0919, 0.7449, 0.0781], ["F", "2a", 0, 0, 0.25]], "relaxed_in": "r²SCAN+U (U = 1.7 eV on Mn)", "starting_structure": "a calculated one from the Materials Project"}, "values": {"infrared_active_lines": 20, "strongest_line_cm-1": 764, "its_intensity_km_per_mol": 5206, "total_intensity_km_per_mol": 12356, "highest_polar_longitudinal_frequency_cm-1": 853, "lines": [{"frequency_cm-1": 52, "symmetry": "E2g", "relative_intensity": null, "raman_active": true, "kinetic_energy": "Ba 83%"}, {"frequency_cm-1": 52, "symmetry": "E1g", "relative_intensity": null, "raman_active": true, "kinetic_energy": "Ba 71%, O 20%"}, {"frequency_cm-1": 55, "symmetry": "Bg", "relative_intensity": null, "raman_active": false, "kinetic_energy": "Ba 54%, O 33%"}, {"frequency_cm-1": 55, "symmetry": "Au (∥ c)", "relative_intensity": 0, "raman_active": false, "kinetic_energy": "F 87%"}, {"frequency_cm-1": 62, "symmetry": "E1u (⊥ c)", "relative_intensity": 1, "raman_active": false, "kinetic_energy": "Ba 72%, O 18%"}, {"frequency_cm-1": 64, "symmetry": "E1g", "relative_intensity": null, "raman_active": true, "kinetic_energy": "Ba 85%"}, {"frequency_cm-1": 69, "symmetry": "E2g", "relative_intensity": null, "raman_active": true, "kinetic_energy": "Ba 75%"}, {"frequency_cm-1": 72, "symmetry": "E2u", "relative_intensity": null, "raman_active": false, "kinetic_energy": "Ba 86%"}, {"frequency_cm-1": 76, "symmetry": "E2u", "relative_intensity": null, "raman_active": false, "kinetic_energy": "Ba 81%"}, {"frequency_cm-1": 84, "symmetry": "Bg", "relative_intensity": null, "raman_active": false, "kinetic_energy": "Ba 81%"}, {"frequency_cm-1": 84, "symmetry": "Au (∥ c)", "relative_intensity": 0, "raman_active": false, "kinetic_energy": "Ba 88%"}, {"frequency_cm-1": 85, "symmetry": "Ag", "relative_intensity": null, "raman_active": true, "kinetic_energy": "Ba 78%"}, {"frequency_cm-1": 95, "symmetry": "Bu", "relative_intensity": null, "raman_active": false, "kinetic_energy": "Ba 95%"}, {"frequency_cm-1": 106, "symmetry": "Ag", "relative_intensity": null, "raman_active": true, "kinetic_energy": "Ba 67%, O 20%"}, {"frequency_cm-1": 108, "symmetry": "Bu", "relative_intensity": null, "raman_active": false, "kinetic_energy": "Ba 90%"}, {"frequency_cm-1": 109, "symmetry": "Bg", "relative_intensity": null, "raman_active": false, "kinetic_energy": "F 46%, Ba 27%, O 21%"}, {"frequency_cm-1": 110, "symmetry": "E1u (⊥ c)", "relative_intensity": 1, "raman_active": false, "kinetic_energy": "Ba 87%"}, {"frequency_cm-1": 111, "symmetry": "E2g", "relative_intensity": null, "raman_active": true, "kinetic_energy": "O 44%, Ba 33%, Mn 23%", "motion": "shifts MnO₄ groups"}, {"frequency_cm-1": 115, "symmetry": "Au (∥ c)", "relative_intensity": 3, "raman_active": false, "kinetic_energy": "O 79%", "motion": "turns MnO₄ groups"}, {"frequency_cm-1": 118, "symmetry": "Bu", "relative_intensity": null, "raman_active": false, "kinetic_energy": "O 51%, Mn 36%", "motion": "shifts MnO₄ groups"}, {"frequency_cm-1": 121, "symmetry": "E1g", "relative_intensity": null, "raman_active": true, "kinetic_energy": "O 71%, Ba 18%", "motion": "turns MnO₄ groups"}, {"frequency_cm-1": 125, "symmetry": "E2g", "relative_intensity": null, "raman_active": true, "kinetic_energy": "Ba 62%, O 22%, Mn 16%"}, {"frequency_cm-1": 125, "symmetry": "E1u (⊥ c)", "relative_intensity": 22, "raman_active": false, "kinetic_energy": "O 40%, Ba 39%, Mn 21%", "motion": "shifts MnO₄ groups"}, {"frequency_cm-1": 126, "symmetry": "Ag", "relative_intensity": null, "raman_active": true, "kinetic_energy": "Ba 93%"}, {"frequency_cm-1": 132, "symmetry": "E2u", "relative_intensity": null, "raman_active": false, "kinetic_energy": "O 55%, Mn 25%, Ba 20%"}, {"frequency_cm-1": 143, "symmetry": "Ag", "relative_intensity": null, "raman_active": true, "kinetic_energy": "O 51%, Mn 46%", "motion": "shifts MnO₄ groups"}, {"frequency_cm-1": 149, "symmetry": "Bu", "relative_intensity": null, "raman_active": false, "kinetic_energy": "Ba 59%, O 32%"}, {"frequency_cm-1": 153, "symmetry": "E1g", "relative_intensity": null, "raman_active": true, "kinetic_energy": "O 57%, Mn 23%, Ba 20%"}, {"frequency_cm-1": 153, "symmetry": "E1u (⊥ c)", "relative_intensity": 4, "raman_active": false, "kinetic_energy": "O 53%, Mn 30%, Ba 16%", "motion": "shifts MnO₄ groups"}, {"frequency_cm-1": 154, "symmetry": "E2g", "relative_intensity": null, "raman_active": true, "kinetic_energy": "O 47%, Ba 28%, Mn 24%"}, {"frequency_cm-1": 156, "symmetry": "Bg", "relative_intensity": null, "raman_active": false, "kinetic_energy": "O 43%, F 30%, Ba 19%"}, {"frequency_cm-1": 158, "symmetry": "Ag", "relative_intensity": null, "raman_active": true, "kinetic_energy": "O 48%, Ba 40%"}, {"frequency_cm-1": 162, "symmetry": "E2u", "relative_intensity": null, "raman_active": false, "kinetic_energy": "O 76%", "motion": "turns MnO₄ groups"}, {"frequency_cm-1": 163, "symmetry": "Bg", "relative_intensity": null, "raman_active": false, "kinetic_energy": "Mn 43%, O 42%", "motion": "shifts MnO₄ groups"}, {"frequency_cm-1": 164, "symmetry": "Au (∥ c)", "relative_intensity": 9, "raman_active": false, "kinetic_energy": "O 42%, Ba 32%, Mn 26%"}, {"frequency_cm-1": 166, "symmetry": "Bu", "relative_intensity": null, "raman_active": false, "kinetic_energy": "O 44%, Mn 35%, Ba 21%", "motion": "shifts MnO₄ groups"}, {"frequency_cm-1": 186, "symmetry": "E2g", "relative_intensity": null, "raman_active": true, "kinetic_energy": "O 70%, Mn 18%", "motion": "turns MnO₄ groups"}, {"frequency_cm-1": 187, "symmetry": "Ag", "relative_intensity": null, "raman_active": true, "kinetic_energy": "O 74%", "motion": "turns MnO₄ groups"}, {"frequency_cm-1": 187, "symmetry": "Bu", "relative_intensity": null, "raman_active": false, "kinetic_energy": "O 71%, Ba 19%", "motion": "turns MnO₄ groups"}, {"frequency_cm-1": 195, "symmetry": "E1u (⊥ c)", "relative_intensity": 3, "raman_active": false, "kinetic_energy": "O 71%, Ba 16%", "motion": "turns MnO₄ groups"}, {"frequency_cm-1": 196, "symmetry": "E2u", "relative_intensity": null, "raman_active": false, "kinetic_energy": "O 95%", "motion": "turns MnO₄ groups"}, {"frequency_cm-1": 196, "symmetry": "Bg", "relative_intensity": null, "raman_active": false, "kinetic_energy": "O 94%", "motion": "turns MnO₄ groups"}, {"frequency_cm-1": 198, "symmetry": "E1g", "relative_intensity": null, "raman_active": true, "kinetic_energy": "O 89%", "motion": "turns MnO₄ groups"}, {"frequency_cm-1": 204, "symmetry": "Au (∥ c)", "relative_intensity": 0, "raman_active": false, "kinetic_energy": "O 95%", "motion": "turns MnO₄ groups"}, {"frequency_cm-1": 255, "symmetry": "E2g", "relative_intensity": null, "raman_active": true, "kinetic_energy": "F 88%"}, {"frequency_cm-1": 260, "symmetry": "E1u (⊥ c)", "relative_intensity": 10, "raman_active": false, "kinetic_energy": "F 85%"}, {"frequency_cm-1": 313, "symmetry": "Bg", "relative_intensity": null, "raman_active": false, "kinetic_energy": "O 99%", "motion": "bends MnO₄ groups"}, {"frequency_cm-1": 316, "symmetry": "E2u", "relative_intensity": null, "raman_active": false, "kinetic_energy": "O 98%", "motion": "bends MnO₄ groups"}, {"frequency_cm-1": 316, "symmetry": "E1g", "relative_intensity": null, "raman_active": true, "kinetic_energy": "O 99%", "motion": "bends MnO₄ groups"}, {"frequency_cm-1": 321, "symmetry": "Ag", "relative_intensity": null, "raman_active": true, "kinetic_energy": "O 85%", "motion": "bends MnO₄ groups"}, {"frequency_cm-1": 328, "symmetry": "Bu", "relative_intensity": null, "raman_active": false, "kinetic_energy": "O 74%, Mn 24%", "motion": "bends MnO₄ groups"}, {"frequency_cm-1": 328, "symmetry": "E1u (⊥ c)", "relative_intensity": 2, "raman_active": false, "kinetic_energy": "O 69%, Mn 26%", "motion": "bends MnO₄ groups"}, {"frequency_cm-1": 331, "symmetry": "Au (∥ c)", "relative_intensity": 9, "raman_active": false, "kinetic_energy": "O 77%, Mn 22%", "motion": "bends MnO₄ groups"}, {"frequency_cm-1": 331, "symmetry": "E2u", "relative_intensity": null, "raman_active": false, "kinetic_energy": "O 82%, Mn 18%", "motion": "bends MnO₄ groups"}, {"frequency_cm-1": 334, "symmetry": "E2g", "relative_intensity": null, "raman_active": true, "kinetic_energy": "O 82%, Mn 16%", "motion": "bends MnO₄ groups"}, {"frequency_cm-1": 341, "symmetry": "E2g", "relative_intensity": null, "raman_active": true, "kinetic_energy": "O 84%", "motion": "bends MnO₄ groups"}, {"frequency_cm-1": 350, "symmetry": "E1u (⊥ c)", "relative_intensity": 0, "raman_active": false, "kinetic_energy": "O 95%", "motion": "bends MnO₄ groups"}, {"frequency_cm-1": 352, "symmetry": "E1g", "relative_intensity": null, "raman_active": true, "kinetic_energy": "O 82%, Mn 18%", "motion": "bends MnO₄ groups"}, {"frequency_cm-1": 355, "symmetry": "Ag", "relative_intensity": null, "raman_active": true, "kinetic_energy": "O 82%, Mn 17%", "motion": "bends MnO₄ groups"}, {"frequency_cm-1": 359, "symmetry": "Au (∥ c)", "relative_intensity": 0, "raman_active": false, "kinetic_energy": "O 100%", "motion": "bends MnO₄ groups"}, {"frequency_cm-1": 362, "symmetry": "E1u (⊥ c)", "relative_intensity": 9, "raman_active": false, "kinetic_energy": "O 80%, Mn 19%", "motion": "bends MnO₄ groups"}, {"frequency_cm-1": 369, "symmetry": "Bu", "relative_intensity": null, "raman_active": false, "kinetic_energy": "O 80%, Mn 19%", "motion": "bends MnO₄ groups"}, {"frequency_cm-1": 376, "symmetry": "Bu", "relative_intensity": null, "raman_active": false, "kinetic_energy": "O 95%", "motion": "bends MnO₄ groups"}, {"frequency_cm-1": 377, "symmetry": "Bg", "relative_intensity": null, "raman_active": false, "kinetic_energy": "O 89%", "motion": "bends MnO₄ groups"}, {"frequency_cm-1": 382, "symmetry": "Ag", "relative_intensity": null, "raman_active": true, "kinetic_energy": "O 82%, Mn 17%", "motion": "bends MnO₄ groups"}, {"frequency_cm-1": 387, "symmetry": "E2g", "relative_intensity": null, "raman_active": true, "kinetic_energy": "O 82%", "motion": "bends MnO₄ groups"}, {"frequency_cm-1": 763, "symmetry": "Au (∥ c)", "relative_intensity": 53, "raman_active": false, "kinetic_energy": "O 73%, Mn 27%", "motion": "stretches Mn–O antisymmetrically"}, {"frequency_cm-1": 764, "symmetry": "E1u (⊥ c)", "relative_intensity": 100, "raman_active": false, "kinetic_energy": "O 71%, Mn 29%", "motion": "stretches Mn–O antisymmetrically"}, {"frequency_cm-1": 769, "symmetry": "E1g", "relative_intensity": null, "raman_active": true, "kinetic_energy": "O 72%, Mn 28%", "motion": "stretches Mn–O antisymmetrically"}, {"frequency_cm-1": 772, "symmetry": "E2g", "relative_intensity": null, "raman_active": true, "kinetic_energy": "O 73%, Mn 27%", "motion": "stretches Mn–O antisymmetrically"}, {"frequency_cm-1": 777, "symmetry": "Bu", "relative_intensity": null, "raman_active": false, "kinetic_energy": "O 75%, Mn 25%", "motion": "stretches Mn–O antisymmetrically"}, {"frequency_cm-1": 779, "symmetry": "E2u", "relative_intensity": null, "raman_active": false, "kinetic_energy": "O 73%, Mn 27%", "motion": "stretches Mn–O antisymmetrically"}, {"frequency_cm-1": 779, "symmetry": "Ag", "relative_intensity": null, "raman_active": true, "kinetic_energy": "O 72%, Mn 28%", "motion": "stretches Mn–O antisymmetrically"}, {"frequency_cm-1": 782, "symmetry": "E2g", "relative_intensity": null, "raman_active": true, "kinetic_energy": "O 72%, Mn 28%", "motion": "stretches Mn–O antisymmetrically"}, {"frequency_cm-1": 792, "symmetry": "Bg", "relative_intensity": null, "raman_active": false, "kinetic_energy": "O 72%, Mn 28%", "motion": "stretches Mn–O antisymmetrically"}, {"frequency_cm-1": 799, "symmetry": "Ag", "relative_intensity": null, "raman_active": true, "kinetic_energy": "O 75%, Mn 25%", "motion": "stretches Mn–O antisymmetrically"}, {"frequency_cm-1": 814, "symmetry": "E1u (⊥ c)", "relative_intensity": 5, "raman_active": false, "kinetic_energy": "O 89%", "motion": "stretches Mn–O"}, {"frequency_cm-1": 817, "symmetry": "Bu", "relative_intensity": null, "raman_active": false, "kinetic_energy": "O 98%", "motion": "stretches Mn–O symmetrically"}, {"frequency_cm-1": 819, "symmetry": "E2g", "relative_intensity": null, "raman_active": true, "kinetic_energy": "O 98%", "motion": "stretches Mn–O symmetrically"}, {"frequency_cm-1": 819, "symmetry": "Ag", "relative_intensity": null, "raman_active": true, "kinetic_energy": "O 97%", "motion": "stretches Mn–O"}, {"frequency_cm-1": 821, "symmetry": "E1u (⊥ c)", "relative_intensity": 4, "raman_active": false, "kinetic_energy": "O 82%, Mn 17%", "motion": "stretches Mn–O"}, {"frequency_cm-1": 849, "symmetry": "Bu", "relative_intensity": null, "raman_active": false, "kinetic_energy": "O 72%, Mn 28%", "motion": "stretches Mn–O antisymmetrically"}]}, "ground_state": {"method": "r²SCAN+U", "program": "dft", "energy_above_hull_meV_per_atom": 0, "magnetic_order": "ferrimagnetic", "kind_of_order_is_decided_in_this_method": false}, "notes_on_the_results": {"notes": ["The Born charges, as means over directions and each element's atoms, are 2.82 for Ba, 3.27 for Mn, −1.87 for O and −1.45 for F. A line's dipole needn't follow from the mean Born charges, since their principal values run from −3.58 to −1.09 for O and from −1.86 to −0.64 for F.", "The remaining notes are on the crystal's structure and ground state.", "The magnetic order is undecided, since the lowest states are too close to rank with confidence."]}, "run_times": {"this_property": ["r²SCAN+U finite-difference Γ-point phonons with their ground state (42 atoms, 36 k-points, spin-polarised): 95 min on 16 vCPUs (Intel Xeon).", "r²SCAN+U single point with Berry-phase polarisation, 153 runs (42 atoms, 36 k-points, spin-polarised): 34 s to 2.7 min each on 16 vCPUs, summing to 3.2 h.", "HSE06 single point (42 atoms, 12 k-points, spin-polarised): 29 min on 16 vCPUs (Intel Xeon).", "HSE06 DFPT permittivity and Born charges with their ground state (42 atoms, 12 k-points, further k-points of its own for the field's response, spin-polarised): 29 min on 32 vCPUs (Intel Xeon).", "Together these used 100 vCPU-hours."]}}